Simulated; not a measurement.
{"formula": "La2Pd5Ag", "space_group": "I4/mmm", "property": "plasma frequency and Fermi velocity", "method": {"name": "r²SCAN", "program": "The DFT code and BoltzTraP2 26.3.1", "known_error": "In our tests on 28 metals, its plasma frequencies missed the measured ones by 13% in the median and were mostly too high, most of all in the magnets Fe and FeSn, at 1.7 and 2.6 times the measured."}, "notes": ["BoltzTraP2 interpolated the bands from 126 irreducible k-points. The sums over the Fermi surface are at 300 K, without spin–orbit coupling. The plasma frequency is Drude's, unscreened. All electrons are taken to have one mean free path λ, which isn't calculated. Correlations that make electrons heavier are left out."], "structure": {"cell": {"a": 6.082, "c": 8.209}, "sites": [["La", "4c", 0, 0.5, 0], ["Pd", "2a", 0, 0, 0], ["Pd", "8f", 0.25, 0.25, 0.25], ["Ag", "2b", 0, 0, 0.5]], "relaxed_in": "r²SCAN", "starting_structure": "a calculated one from the Open Quantum Materials Database"}, "values": {"plasma_frequency_eV": 4.2, "rms_fermi_velocity_1e5_m_per_s": 9.32, "resistivity_times_mean_free_path_1e-16_ohm_m2": 26.2, "lowest_plasma_frequency_eV": 4.02, "highest_plasma_frequency_eV": 4.28, "resistivity_times_mean_free_path_along_best_axis_1e-16_ohm_m2": 25.2, "resistivity_times_mean_free_path_along_worst_axis_1e-16_ohm_m2": 28.7}, "ground_state": {"method": "r²SCAN", "program": "dft", "energy_above_hull_meV_per_atom": 18, "magnetic_order": "none"}, "notes_on_the_results": {"notes": ["The plasma frequency is 4.28 eV in the ab plane and 4.02 along c, with a root mean square of 4.20. On their own k-mesh, these sums have 0.15 states per eV and atom at the Fermi level.", "The resistivity times λ is 25.2 × 10⁻¹⁶ Ω m² in the ab plane and 28.7 along c, with a harmonic mean of 26.2."]}, "run_times": {"this_property": ["r²SCAN single point with band energies, 2 runs (8 atoms, 7×7×7 k-mesh): 14 s (bands at 59 k-points) and 21 s (bands at 126 k-points) on 4 vCPUs (AMD EPYC).", "r²SCAN single point with band energies (8 atoms, 7×7×7 k-mesh, bands at 320 k-points): 18 s on 16 vCPUs (AMD EPYC).", "BoltzTraP2, band interpolation and Boltzmann transport, 2 runs (8 atoms, 3 bands): 7 s (59 irreducible k-points) and 7 s (126 irreducible k-points) on 4 vCPUs (AMD EPYC).", "Together these used 8.1 vCPU-minutes."]}}